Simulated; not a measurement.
{"material": "amorphous SiO₂/largely crystalline HfO₂ with an oxide layer of 50% B and 50% Dy", "family": "dipole layers between amorphous silica and largely crystalline hafnia", "design": {"dopant": "B", "codopant": "Dy", "share": 50}, "added_cations_1e14_per_cm2": {"B": 3.63, "Dy": 3.63}, "method": "Learned potentials made this structure. NEP89 quenched the two films, and PET-MAD relaxed them, and then, with every mass set to 25 u, melted the middle of the stack at 5000 K, held it at 3200 K for 4.5 ps, cooled it to 1400 K in 9 ps and then to 100 K, and relaxed it. r²SCAN in our DFT code at 500 eV (PAW, Γ point, dipole correction) then relaxed it for up to 12 steps, towards 0.12 eV/Å. Atoms tagged 0 stayed where the potentials put them, and those tagged 2 moved as one body. The undoped stacks' and crystalline oxides' values were calculated beforehand in our DFT code, with the same PAW files. A threshold shift is the vacuum step of a blank, which is the same stack with a layer of HfO₂, less this stack's. The learned potential is poor for open 4f shells, so it melted Y in place of Dy, and only the DFT relaxation tells the two apart. There Dy is trivalent, with its 4f electrons held in the core, so their levels are left out of the gap.", "check_against_measurements": "This method missed its check: for six elements, differences between mean shifts were 0.32 V off, where 0.25 was allowed and predicting no change gives 0.44. That supports a large change's direction, and not its size. The other quantities are unchecked. No measured shift was compared for B. Measured with Dy alone, in other stacks: about −0.25 V from a 1 nm cap, of which an unknown share reached the interface (Van Elshocht et al., Journal of Vacuum Science and Technology B 27, 209, 2009).", "limits": "There is no silicon channel, gate metal or fixed charge, and the layer was put at the interface by hand. The potentials have no explicit long-range electrostatics. PET-MAD's energies favour large dipoles more than r²SCAN's do, so it probably exaggerates differences between layers. The slab's free faces can set its gap. The melt's height is fixed by an assumed volume for each oxide, which the added thickness mostly repeats.", "note": "This is one small glass. Its step scatters from glass to glass by 0.6 to 1.2 V, depending on the layer, so only the mean of many is a prediction. A state's shares are as our DFT code divides it among the atoms, and another division would give other shares.", "caution": "Some of these results are doubtful; see the notes after them.", "zero_of_the_shifts": "The blank only adds HfO₂ to HfO₂, which should shift nothing, yet its vacuum step lies 0.26 ± 0.05 V from that of the stack with no layer, for an unknown cause. So the zero of these shifts is unsure by about that much, and those from the blank were mostly more negative than the measured ones.", "threshold_shift_of_all_cells_V": {"mean": -0.361, "standard_error": 0.077, "cells": 128, "mean_from_the_stack_with_no_layer": -0.097}, "r2SCAN": {"vacuum_step_hafnia_less_silica_eV": -1.61, "slab_gap_eV": 4.194, "highest_filled_state_shares": {"Si": 0.0, "O": 0.92, "Hf": 0.05, "B": 0.0, "Dy": 0.02}, "lowest_empty_state_shares": {"Si": 0.0, "O": 0.39, "Hf": 0.61, "B": 0.0, "Dy": 0.0}, "threshold_shift_V": 0.758, "largest_force_left_eV_per_angstrom": 0.105, "dopants": {"B": {"effective_coordination_number": 2.92, "oxygen_bond_angstrom": 1.379, "share_of_its_oxygens_on_Si": 0.18, "share_of_its_oxygens_on_Hf": 0.55}, "Dy": {"effective_coordination_number": 5.94, "oxygen_bond_angstrom": 2.29, "share_of_its_oxygens_on_Si": 0.05, "share_of_its_oxygens_on_Hf": 0.8}}, "Si_O_Si_bridges": 46, "oxygens_on_one_Si": 4, "O_O_bonds": 0}, "structure_from_the_learned_potentials": {"cell_angstrom": [10.5, 10.5, 29.0], "elements": "Si O Si O O O O O O Si O O O O Si Si O Si O Si O O O O Si O Si Si O O Si O O Si Si Si O O O Si O Si O O O Si Si Si Si O O O O O O O O O O O Si Si O O Si O O Si O O O O O O O Hf Hf O O Hf O O O Hf O O Hf O Hf O O Hf O Hf O O Hf Hf O O Hf O O Hf O O O O Hf Hf Hf O O O O O Hf O Hf O O O O O O O O Hf Hf O O O Hf Hf Hf O O O O O O Hf Hf O B O B O O O B O O B Dy O O O O O Dy O Dy Dy", "tags": "00010100001101010001111001111001111101100101001000011001000111011110001111212111112121212121211111221211212122221112212222211211122122121222122211111111111111111111", "positions_angstrom": [[9.522, 5.212, 6.457], [1.116, 10.161, 7.667], [8.882, 2.516, 6.45], [9.138, 0.888, 10.734], [2.77, 6.05, 5.624], [5.72, 5.336, 14.182], [8.828, 3.955, 5.673], [6.67, 3.954, 9.023], [2.35, 8.626, 5.742], [1.227, 9.735, 6.078], [0.5, 5.225, 11.894], [6.442, 6.084, 11.608], [7.623, 1.512, 6.183], [4.375, 8.171, 10.203], [9.323, 7.994, 6.396], [3.467, 4.465, 9.165], [2.025, 3.406, 5.362], [4.542, 7.228, 8.907], [2.175, 1.933, 7.412], [2.84, 0.196, 11.201], [6.85, 10.116, 10.491], [0.63, 1.757, 9.479], [1.454, 0.921, 11.74], [5.944, 7.46, 8.089], [6.15, 8.318, 6.709], [2.692, 9.231, 11.879], [7.98, 6.515, 11.789], [9.747, 7.59, 9.501], [2.77, 0.291, 9.577], [8.635, 5.38, 7.824], [1.447, 2.0, 5.955], [8.62, 6.693, 10.297], [6.316, 2.086, 10.939], [6.024, 0.577, 11.568], [9.715, 4.283, 11.619], [0.105, 1.542, 11.012], [1.71, 0.561, 5.234], [4.251, 3.111, 9.557], [4.654, 7.529, 12.783], [3.375, 7.465, 6.192], [9.518, 6.581, 5.614], [5.298, 6.03, 12.749], [7.717, 8.217, 6.289], [4.452, 5.713, 9.442], [3.365, 7.484, 7.818], [2.111, 4.739, 6.338], [1.482, 5.897, 10.818], [8.258, 4.146, 8.799], [6.875, 0.624, 7.349], [3.033, 4.495, 7.633], [9.944, 7.774, 7.902], [4.378, 0.58, 11.568], [10.207, 2.796, 12.003], [5.924, 9.937, 6.801], [8.842, 2.826, 8.048], [9.385, 9.065, 10.02], [4.935, 7.755, 5.737], [0.576, 4.932, 6.836], [10.242, 9.147, 5.708], [0.676, 6.978, 9.93], [8.34, 10.278, 9.835], [5.803, 2.653, 9.498], [5.98, 1.523, 8.341], [8.646, 5.127, 12.552], [3.598, 7.941, 11.619], [9.125, 4.175, 10.145], [6.642, 6.464, 18.113], [1.67, 0.915, 8.565], [10.326, 1.927, 6.078], [8.086, 10.448, 8.194], [2.096, 4.655, 9.996], [2.616, 6.683, 11.591], [1.302, 3.544, 19.286], [6.569, 0.083, 13.008], [1.415, 4.682, 23.761], [10.191, 2.309, 19.558], [8.42, 6.127, 22.231], [1.397, 1.122, 20.098], [6.4, 9.323, 18.596], [4.937, 0.16, 18.153], [9.78, 3.977, 17.209], [1.491, 3.554, 15.731], [6.664, 2.292, 21.755], [8.17, 10.47, 18.246], [1.409, 2.239, 23.698], [4.725, 0.486, 16.284], [3.164, 3.535, 23.337], [3.254, 6.388, 18.064], [6.665, 3.542, 23.342], [1.439, 6.29, 20.132], [4.918, 9.933, 23.758], [3.15, 2.657, 19.633], [10.162, 7.534, 21.74], [2.994, 7.606, 19.605], [8.387, 1.091, 20.073], [3.173, 1.358, 18.152], [10.089, 0.123, 15.482], [6.68, 2.636, 19.634], [6.668, 10.261, 21.944], [8.421, 9.939, 23.756], [8.366, 5.097, 18.134], [3.168, 5.006, 21.946], [4.878, 3.852, 19.989], [6.849, 7.68, 19.623], [10.165, 10.261, 21.934], [8.196, 5.748, 16.018], [3.163, 2.284, 21.75], [8.707, 8.789, 19.289], [4.918, 0.876, 22.235], [10.168, 8.788, 23.324], [1.416, 0.873, 22.223], [10.157, 2.288, 21.744], [4.939, 6.675, 20.064], [0.603, 8.882, 16.253], [8.367, 6.31, 20.101], [8.416, 2.246, 23.707], [4.918, 6.124, 22.234], [6.714, 1.349, 18.096], [3.17, 8.787, 23.328], [6.678, 7.54, 21.749], [3.172, 7.533, 21.745], [3.17, 10.257, 21.937], [4.912, 4.685, 23.766], [4.548, 3.202, 14.448], [3.564, 3.848, 17.76], [1.418, 7.491, 23.693], [4.942, 1.246, 20.052], [7.716, 9.257, 13.992], [10.206, 7.474, 19.679], [8.428, 7.496, 23.706], [6.667, 5.012, 21.952], [8.302, 10.226, 16.196], [8.416, 0.88, 22.229], [1.417, 6.119, 22.227], [4.959, 5.199, 18.471], [4.911, 2.242, 23.711], [10.067, 0.877, 18.004], [4.923, 7.492, 23.704], [8.418, 4.69, 23.762], [10.167, 5.006, 21.942], [1.215, 8.718, 19.404], [6.673, 8.789, 23.334], [10.164, 3.536, 23.333], [1.419, 9.933, 23.748], [4.828, 4.29, 13.787], [10.059, 6.335, 18.128], [0.119, 7.624, 15.828], [3.588, 9.229, 18.618], [9.491, 10.113, 13.763], [10.106, 2.219, 15.085], [0.872, 2.348, 15.594], [0.722, 6.398, 15.792], [9.319, 7.715, 15.28], [8.093, 7.04, 15.555], [1.45, 5.067, 17.647], [7.028, 7.776, 15.209], [6.569, 3.982, 18.06], [8.113, 7.849, 12.646], [8.574, 3.611, 19.614], [4.308, 4.724, 12.542], [3.607, 2.283, 16.066], [1.51, 1.144, 15.916], [9.865, 4.59, 15.163], [1.626, 10.339, 18.096]]}, "structure_after_r2SCAN": {"cell_angstrom": [10.5, 10.5, 29.0], "elements": "Si O Si O O O O O O Si O O O O Si Si O Si O Si O O O O Si O Si Si O O Si O O Si Si Si O O O Si O Si O O O Si Si Si Si O O O O O O O O O O O Si Si O O Si O O Si O O O O O O O Hf Hf O O Hf O O O Hf O O Hf O Hf O O Hf O Hf O O Hf Hf O O Hf O O Hf O O O O Hf Hf Hf O O O O O Hf O Hf O O O O O O O O Hf Hf O O O Hf Hf Hf O O O O O O Hf Hf O B O B O O O B O O B Dy O O O O O Dy O Dy Dy", "tags": "00010100001101010001111001111001111101100101001000011001000111011110001111212111112121212121211111221211212122221112212222211211122122121222122211111111111111111111", "positions_angstrom": [[9.522, 5.212, 6.457], [1.116, 10.161, 7.667], [8.882, 2.516, 6.45], [9.128, 0.948, 10.721], [2.77, 6.05, 5.624], [5.739, 5.282, 14.036], [8.828, 3.955, 5.673], [6.67, 3.954, 9.023], [2.35, 8.626, 5.742], [1.227, 9.735, 6.078], [0.489, 5.302, 11.852], [6.52, 6.1, 11.512], [7.623, 1.512, 6.183], [4.361, 8.194, 10.184], [9.323, 7.994, 6.396], [3.467, 4.475, 9.164], [2.025, 3.406, 5.362], [4.542, 7.228, 8.907], [2.175, 1.933, 7.412], [2.834, 0.211, 11.199], [6.862, 10.145, 10.497], [0.636, 1.772, 9.469], [1.448, 0.937, 11.737], [5.944, 7.46, 8.089], [6.15, 8.318, 6.709], [2.717, 9.255, 11.901], [8.031, 6.569, 11.788], [9.813, 7.653, 9.507], [2.754, 0.276, 9.577], [8.635, 5.38, 7.824], [1.447, 2.0, 5.955], [8.737, 6.735, 10.334], [6.31, 2.118, 10.922], [6.003, 0.62, 11.54], [9.731, 4.326, 11.602], [0.109, 1.57, 11.0], [1.71, 0.561, 5.234], [4.239, 3.111, 9.535], [4.724, 7.54, 12.724], [3.375, 7.465, 6.192], [9.518, 6.581, 5.614], [5.357, 6.041, 12.629], [7.717, 8.217, 6.289], [4.46, 5.718, 9.444], [3.365, 7.484, 7.818], [2.111, 4.739, 6.338], [1.512, 5.954, 10.802], [8.258, 4.146, 8.799], [6.875, 0.624, 7.349], [3.033, 4.495, 7.633], [9.944, 7.774, 7.902], [4.364, 0.625, 11.531], [10.257, 2.851, 11.966], [5.924, 9.937, 6.801], [8.842, 2.826, 8.048], [9.424, 9.124, 10.015], [4.935, 7.755, 5.737], [0.576, 4.932, 6.836], [10.242, 9.147, 5.708], [0.764, 7.069, 9.907], [8.348, 10.314, 9.835], [5.793, 2.665, 9.48], [5.98, 1.523, 8.341], [8.688, 5.17, 12.584], [3.616, 7.965, 11.616], [9.086, 4.197, 10.161], [6.484, 6.665, 17.88], [1.67, 0.915, 8.565], [10.326, 1.927, 6.078], [8.086, 10.448, 8.194], [2.097, 4.691, 9.991], [2.633, 6.71, 11.619], [1.143, 3.759, 19.063], [6.505, 0.167, 12.995], [1.24, 4.905, 23.512], [10.025, 2.53, 19.283], [8.245, 6.35, 21.982], [1.208, 1.329, 19.836], [6.226, 9.526, 18.37], [4.757, 0.349, 17.907], [9.644, 4.134, 17.054], [1.333, 3.788, 15.501], [6.488, 2.514, 21.506], [7.987, 10.671, 18.026], [1.233, 2.462, 23.449], [4.498, 0.634, 16.048], [2.988, 3.757, 23.088], [3.087, 6.596, 17.822], [6.49, 3.764, 23.092], [1.266, 6.492, 19.878], [4.743, 10.156, 23.508], [2.982, 2.868, 19.39], [9.987, 7.757, 21.491], [2.824, 7.804, 19.364], [8.218, 1.287, 19.819], [3.012, 1.566, 17.917], [9.932, 0.368, 15.319], [6.493, 2.828, 19.391], [6.493, 10.484, 21.695], [8.246, 10.162, 23.506], [8.212, 5.273, 17.95], [2.993, 5.228, 21.696], [4.699, 4.068, 19.749], [6.682, 7.881, 19.375], [9.989, 10.483, 21.684], [8.028, 5.87, 15.852], [2.988, 2.507, 21.5], [8.535, 8.976, 19.019], [4.743, 1.099, 21.986], [9.993, 9.011, 23.074], [1.24, 1.096, 21.973], [9.982, 2.511, 21.494], [4.77, 6.878, 19.817], [0.432, 9.097, 16.08], [8.204, 6.514, 19.86], [8.241, 2.469, 23.458], [4.743, 6.347, 21.985], [6.527, 1.548, 17.848], [2.994, 9.01, 23.078], [6.503, 7.762, 21.5], [2.996, 7.756, 21.496], [2.995, 10.48, 21.688], [4.737, 4.908, 23.516], [4.511, 3.154, 14.172], [3.403, 4.05, 17.51], [1.242, 7.714, 23.444], [4.766, 1.456, 19.815], [7.628, 9.354, 13.982], [10.041, 7.682, 19.434], [8.252, 7.718, 23.456], [6.492, 5.235, 21.702], [8.111, 10.415, 15.965], [8.241, 1.103, 21.98], [1.242, 6.342, 21.978], [4.792, 5.404, 18.224], [4.736, 2.465, 23.462], [9.888, 1.078, 17.734], [4.748, 7.715, 23.454], [8.242, 4.912, 23.513], [9.992, 5.229, 21.692], [1.048, 8.924, 19.178], [6.498, 9.012, 23.084], [9.988, 3.758, 23.084], [1.244, 10.156, 23.499], [4.836, 4.264, 13.57], [9.895, 6.529, 17.896], [-0.078, 7.841, 15.68], [3.41, 9.435, 18.406], [9.401, 10.227, 13.636], [9.943, 2.454, 14.876], [0.719, 2.58, 15.36], [0.524, 6.617, 15.569], [9.071, 7.933, 15.273], [7.874, 7.178, 15.476], [1.294, 5.276, 17.42], [6.788, 7.886, 15.153], [6.405, 4.181, 17.841], [8.084, 7.875, 12.677], [8.39, 3.8, 19.418], [4.355, 4.762, 12.334], [3.435, 2.467, 15.828], [1.36, 1.376, 15.675], [9.706, 4.791, 14.963], [1.461, 10.537, 17.869]]}, "notes_on_the_results": {"known_limit": "Where our DFT code holds a lanthanide's 4f shell in the core, it uses pslibrary's PAW files with an added f projector. That projector was set by agreement with VASP, so a repeat in VASP isn't wholly independent. "}, "run_times": ["melt and quench of 2 cells with the learned potential PET-MAD, 64 runs (164 atoms): 2,063 to 5,415 s each on 4 vCPUs (AMD EPYC, Intel Xeon).", "r²SCAN relaxation in our DFT code, 128 runs (164 atoms): 121 to 945 s each on 16 vCPUs (AMD EPYC, Intel Xeon).", "HSE06 single point in our DFT code, 4 runs (164 atoms): 488 to 1,310 s each on 16 vCPUs (AMD EPYC, Intel Xeon)."]}